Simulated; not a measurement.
{"formula": "SrPdPtGa2", "space_group": "P4/nmm", "property": "electric field gradients and quadrupole couplings", "method": {"name": "r²SCAN", "program": "our DFT code", "known_error": "These runs use's own PAW data, which differ from the ground state's."}, "notes": ["The gradients are for atoms at rest. Vzz is the tensor's principal value of largest size. A coupling is the size of eQVzz/h, for the isotope's tabulated quadrupole moment Q (Stone, IAEA, INDC(NDS)-0833, 2021). A site's number counts its element's sites in the structure's order.", "Spin–orbit coupling is left out, which can move the gradients at and beside Pt. In our tests it moved some heavy elements' by next to nothing, and Bi's in Bi₂Se₃ by over half.", "We haven't compared a gradient at Pt with measurement, so the known error doesn't cover it."], "caution": "Some of these results are doubtful; see the notes after them.", "values": {"sites": {"Sr": {"Vzz_1e21_V_per_m2": 0.68, "asymmetry": 0.0, "isotope": "87Sr", "quadrupole_coupling_size_MHz": 4.99, "highest_NQR_line_MHz": 0.832}, "Pd": {"Vzz_1e21_V_per_m2": -3.17, "asymmetry": 0.0, "isotope": "105Pd", "quadrupole_coupling_size_MHz": 50.5, "highest_NQR_line_MHz": 15.2}, "Pt": {"Vzz_1e21_V_per_m2": 17.0, "asymmetry": 0.0, "Vzz_axis": "along c"}, "Ga1": {"Vzz_1e21_V_per_m2": -1.58, "asymmetry": 0.0, "isotope": "69Ga", "quadrupole_coupling_size_MHz": 6.54, "highest_NQR_line_MHz": 3.27}, "Ga2": {"Vzz_1e21_V_per_m2": -2.49, "asymmetry": 0.0, "isotope": "69Ga", "quadrupole_coupling_size_MHz": 10.3, "highest_NQR_line_MHz": 5.15}}}, "structure": {"origin_choice": 2, "cell": {"a": 4.402, "c": 10.247}, "sites": [["Sr", "2c", 0.25, 0.25, 0.2457], ["Pd", "2c", 0.25, 0.25, 0.6283], ["Pt", "2a", 0.75, 0.25, 0], ["Ga", "2b", 0.75, 0.25, 0.5], ["Ga", "2c", 0.25, 0.25, 0.8772]], "relaxed_in": "r²SCAN", "starting_structure": "a calculated one from the Open Quantum Materials Database"}, "ground_state": {"method": "r²SCAN", "program": "our DFT code", "energy_above_hull_meV_per_atom": 62, "magnetic_order": "none"}, "notes_on_the_results": {"notes": ["By Löwdin's projections in our DFT code, Pt's d orbitals hold 9.05 electrons, and dxy + dx²−y² − (dxz + dyz)/2 − dz² is −0.09, with z along the axis of Vzz. These counts move charge from anions to cations, so they compare only between sites with like neighbours, and to about 0.03 electron. A positive imbalance makes Vzz more positive, but uneven p orbitals, which aren't counted, often outweigh it.", "The gradient at Pd and Pt is what is left of large parts that cancel. In our repeats of gradients over 0.3 × 10²¹ V/m² that passed our other checks, our DFT code's and VASP's sizes differed by over a quarter at 3 of 36 sites of Pd.", "At Sr, Pd, Ga1 and Ga2, a coarser mesh of k-points may change the gradient by up to a quarter, or by 0.04 × 10²¹ V/m² where it is small.", "The remaining notes are on the crystal's structure and ground state.", "The crystal lies 62 meV per atom above another structure of this formula, one from OQMD in space group P4/nmm too but with its atoms arranged differently."]}, "run_times": {"this_property": ["Our DFT code, r²SCAN single point with electric field gradients (10 atoms, 1,960 k-points): 98 s on 4 vCPUs (Intel Xeon).", "Our DFT code, r²SCAN single point with electric field gradients on a coarser k-mesh as a check (10 atoms, 968 k-points): 36 s on 4 vCPUs (Intel Xeon).", "Our DFT code, r²SCAN single point (10 atoms, 432 k-points): 60 s on 4 vCPUs (Intel Xeon).", "Together these used 13 vCPU-minutes."]}}